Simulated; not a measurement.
{"formula": "SrMgAsF", "space_group": "P4/nmm", "property": "infrared spectrum", "method": {"name": "r²SCAN, from the harmonic vibrations at Γ and the Born charges", "program": "dft", "known_error": "In our tests of r²SCAN on 200 measured infrared and Raman lines of 41 crystals, half of the frequencies were within 1.6% and nine in ten within 7%, soft ones worst, but no intensity was compared with a measurement."}, "notes": ["By symmetry, the optical modes are 2A1g + 2B1g + 4Eg, seen in Raman spectra alone; and 3A2u + 3Eu, seen in infrared spectra alone.", "Only a few kinds of bond are examined in naming a mode's motion, so it may also stretch others.", "The lines are at their harmonic, transverse frequencies. Stability away from Γ wasn't calculated. Intensities are areas, averaged over directions and for a mole of the formula as it's written. A relative one has the largest as 100, and is null where symmetry forbids the line. Brackets give the direction of the field that is absorbed. Only the main shares of the kinetic energy are given.", "The remaining notes are on the crystal's structure and ground state.", "The gap in r²SCAN is typically 20 to 30% too narrow, by our tests."], "caution": "Some of these results are doubtful; see the notes after them.", "structure": {"origin_choice": 2, "cell": {"a": 4.261, "c": 9.153}, "sites": [["Sr", "2c", 0.25, 0.25, 0.3567], ["Mg", "2a", 0.75, 0.25, 0], ["As", "2c", 0.25, 0.25, 0.8263], ["F", "2b", 0.75, 0.25, 0.5]], "relaxed_in": "r²SCAN", "starting_structure": "a calculated one, made by putting other elements into a structure from the Materials Project or the Crystallography Open Database and relaxing it with the learned potential PET-OMat"}, "values": {"infrared_active_lines": 6, "strongest_line_cm-1": 222, "its_intensity_km_per_mol": 401, "total_intensity_km_per_mol": 1248, "highest_polar_longitudinal_frequency_cm-1": 351, "lines": [{"frequency_cm-1": 67, "symmetry": "Eu (⊥ c)", "relative_intensity": 16, "raman_active": false, "kinetic_energy": "Sr 41%, As 38%"}, {"frequency_cm-1": 99, "symmetry": "A2u (∥ c)", "relative_intensity": 20, "raman_active": false, "kinetic_energy": "Sr 49%, As 45%"}, {"frequency_cm-1": 107, "symmetry": "Eg", "relative_intensity": null, "raman_active": true, "kinetic_energy": "Sr 94%"}, {"frequency_cm-1": 139, "symmetry": "Eg", "relative_intensity": null, "raman_active": true, "kinetic_energy": "As 93%"}, {"frequency_cm-1": 148, "symmetry": "A1g", "relative_intensity": null, "raman_active": true, "kinetic_energy": "Sr 68%, As 32%"}, {"frequency_cm-1": 180, "symmetry": "A1g", "relative_intensity": null, "raman_active": true, "kinetic_energy": "As 68%, Sr 32%"}, {"frequency_cm-1": 216, "symmetry": "B1g", "relative_intensity": null, "raman_active": true, "kinetic_energy": "Mg 98%", "motion": "stretches Mg–As"}, {"frequency_cm-1": 222, "symmetry": "Eu (⊥ c)", "relative_intensity": 100, "raman_active": false, "kinetic_energy": "F 83%, Sr 16%", "motion": "stretches Sr–F"}, {"frequency_cm-1": 222, "symmetry": "B1g", "relative_intensity": null, "raman_active": true, "kinetic_energy": "F 98%", "motion": "stretches Sr–F"}, {"frequency_cm-1": 239, "symmetry": "Eu (⊥ c)", "relative_intensity": 85, "raman_active": false, "kinetic_energy": "Mg 73%, As 25%", "motion": "stretches Mg–As"}, {"frequency_cm-1": 254, "symmetry": "A2u (∥ c)", "relative_intensity": 88, "raman_active": false, "kinetic_energy": "F 79%, Mg 16%", "motion": "stretches Sr–F"}, {"frequency_cm-1": 272, "symmetry": "Eg", "relative_intensity": null, "raman_active": true, "kinetic_energy": "F 98%", "motion": "stretches Sr–F"}, {"frequency_cm-1": 322, "symmetry": "Eg", "relative_intensity": null, "raman_active": true, "kinetic_energy": "Mg 97%", "motion": "stretches Mg–As"}, {"frequency_cm-1": 338, "symmetry": "A2u (∥ c)", "relative_intensity": 1, "raman_active": false, "kinetic_energy": "Mg 67%, As 18%", "motion": "stretches Mg–As"}]}, "ground_state": {"method": "r²SCAN", "program": "dft", "energy_above_hull_meV_per_atom": 19, "magnetic_order": "none"}, "notes_on_the_results": {"notes": ["The second strongest line, at 254 cm⁻¹, is 88% as strong as the strongest, so a small error could make them change places.", "The Born charges, as means over directions and each element's atoms, are 2.88 for Sr, 1.30 for Mg, −2.47 for As and −1.71 for F. A line's dipole needn't follow from the mean Born charges, since their principal values run from 0.56 to 1.67 for Mg, from −2.92 to −1.56 for As and from −2.31 to −1.41 for F."]}, "run_times": {"this_property": ["r²SCAN DFPT Γ-point phonons, permittivity and Born charges with their ground state (8 atoms, 100 k-points, 324-point k-mesh for the density and further k-points of its own for the field's response): 34 s on 16 vCPUs (AMD EPYC)."]}}